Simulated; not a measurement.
{"material": "amorphous Hf₀.₉Lu₀.₁O₁.₉₅ on monolayer MoTe₂", "family": "amorphous insulators on monolayer channels", "design": {"channel": "MoTe2", "host": "Hf", "guest": "Lu", "share": 0.1, "nitrogen": 0}, "what": "one periodic stack of amorphous Hf₀.₉Lu₀.₁O₁.₉₅ and monolayer MoTe₂, with two interfaces", "formula": "Hf41Lu4Mo12H8O92Te24", "method": "A stack is periodic, with one perfect trigonal prismatic sheet of 12 formula units between the two faces of a film of the insulator. The film was melted and quenched alone by the learned potential PET-MAD, with every mass set to 25 u, and four hydrogens on each face, which extra anions balance (two H₂O in an oxide). Restraints kept it within 21 Å, the anions apart, and each hydrogen on an anion near its face. That potential, with D3's dispersion, laid the sheet on the film and set the stack's height. Then r²SCAN+rVV10 relaxed its atoms for up to about eight steps at Γ, and r²SCAN at one other k-point lined up the sheet and the film's middle by the potentials at their atoms. The insulator's edges are medians over 6 cells of the glass alone, which PET-MAD quenched and r²SCAN relaxed. They are from PBE0 with 1/ε∞ of exact exchange, in one snapshot of PET-MAD's zero-point and 300 K vibrations. The sheet is cut from the 2H crystal, as r²SCAN+rVV10 relaxes that. Its edges are the free sheet's in HSE06, each moved as spin–orbit coupling moves r²SCAN's. The code is our DFT code, but for the crystal, the spin–orbit shifts and the glass's ε∞, which are VASP's.", "check_against_measurements": {"summary": "This method failed its check, against 20 barriers for holes by photoemission on MoS₂ and WS₂ of one or more layers. A change of insulator was 1.31 eV off (root mean square), where 0.5 was allowed and predicting no change gives 1.28. The values were 1.0 eV off, and the worst, one each of TiO₂ and ZnO, 2.5 eV. Three changes of channel on silica were 0.95 eV off, against 0.57. Six conduction edges by internal photoemission were from 0.4 eV too low to 1.4 eV too high. These figures are from before hydrogen was tethered to the anions in the melt. The channel's gap, which the barrier for electrons subtracts, is unchecked, as are the density, the permittivity and the bonds.", "properties": {}}, "caveats": ["The barriers rest on the dipoles of the film's faces, which the potential and the assumed amount of hydrogen set, and the standard errors leave that out. The potential feels no long-range field, and nothing keeps a film unpolarised. So a stack's barriers are for the film's middle, between faces whose own can differ by 2 eV. An insulator that is grown on a sheet may meet it quite differently, and its screening of the sheet's gap isn't included.", "A stack has a gap if r²SCAN gives it over 0.3 eV at its one k-point. The others are averaged in, and the mean is unsound if they are the majority.", "By our own rule, a cell is partly crystallised if its cations' strongest Bragg peak is over half a perfect crystal's. Glassy ones have 0.15 to 0.4 of it, and some lie between.", "The hybrid's gaps of these glasses can miss those of real films by about 2 eV either way. Silica's is 9.9 eV against a measured 8.9 (Afanas'ev and Stesmans, 2000).", "The quick quench leaves defects in some films, such as molecules of water, or silicon with under four anions."], "this_stack": {"electron_barrier_ev": 1.931, "hole_barrier_ev": 2.882, "r2scan_gap_at_one_k_point_ev": 1.519}, "mean_of_all_stacks": {"electron_barrier_ev": 1.745, "hole_barrier_ev": 3.071, "percent_with_a_gap": 100.0}, "partly_crystallised": false, "strongest_bragg_peak_of_the_cations": 0.453, "closest_pair_across_without_hydrogen": {"atoms": "Te–O", "angstrom": 3.25}, "hydrogens_on_no_anion": 0, "oxygens_with_two_or_more_hydrogens": 0, "quench_ps": 14.4, "structure_from_learned_potential": {"lattice_angstrom": [[12.271, 0.0, 0.0], [-6.135, 10.627, 0.0], [0.0, 0.0, 25.268]], "sites_fractional": [["Mo", 0.1771, 0.6721, 0.073], ["Te", 0.8436, 0.339, 0.0029], ["Te", 0.8424, 0.3383, 0.1434], ["Mo", 0.3427, 0.0054, 0.074], ["Te", 0.0103, 0.6737, 0.0023], ["Te", 0.0105, 0.6715, 0.1438], ["Mo", 0.1756, 0.1722, 0.0745], ["Te", 0.8437, 0.8405, 0.0028], ["Te", 0.8411, 0.837, 0.1452], ["Mo", 0.3423, 0.5048, 0.0725], ["Te", 0.0085, 0.171, 0.0033], ["Te", 0.0099, 0.1732, 0.146], ["Mo", 0.5082, 0.8399, 0.0731], ["Te", 0.1751, 0.5043, 0.002], ["Te", 0.1777, 0.5059, 0.1444], ["Mo", 0.5081, 0.3369, 0.0719], ["Te", 0.1756, 0.0057, 0.0034], ["Te", 0.1762, 0.0055, 0.1456], ["Mo", 0.6758, 0.6732, 0.0724], ["Te", 0.3403, 0.3366, 0.0018], ["Te", 0.3447, 0.34, 0.1442], ["Mo", 0.8428, 0.0057, 0.0746], ["Te", 0.5089, 0.6728, 0.0014], ["Te", 0.508, 0.6733, 0.1425], ["Mo", 0.6747, 0.1715, 0.0733], ["Te", 0.3425, 0.8394, 0.0021], ["Te", 0.3418, 0.8385, 0.145], ["Mo", 0.8434, 0.5061, 0.0723], ["Te", 0.5087, 0.1699, 0.0016], ["Te", 0.5092, 0.1729, 0.1445], ["Mo", 0.0094, 0.8393, 0.0741], ["Te", 0.676, 0.5056, 0.0014], ["Te", 0.6743, 0.5043, 0.1412], ["Mo", 0.0106, 0.3388, 0.0739], ["Te", 0.6766, 0.0045, 0.0028], ["Te", 0.6744, 0.0057, 0.1446], ["O", 0.0712, 0.8328, 0.4798], ["O", 0.8317, 0.5163, 0.2476], ["Hf", 0.1543, 0.0716, 0.6699], ["Hf", 0.2931, 0.6903, 0.7004], ["O", 0.5934, 0.8437, 0.643], ["O", 0.6954, 0.5076, 0.4884], ["O", 0.6853, 0.3628, 0.4059], ["O", 0.398, 0.295, 0.5686], ["O", 0.1809, 0.5705, 0.5369], ["Hf", 0.9754, 0.5019, 0.2845], ["O", 0.1603, 0.9109, 0.6693], ["O", 0.6034, 0.2388, 0.4947], ["O", 0.5844, 0.5653, 0.2497], ["O", 0.8128, 0.1692, 0.8938], ["Hf", 0.9966, 0.0552, 0.3921], ["O", 0.4532, 0.7765, 0.5233], ["O", 0.3991, 0.4338, 0.6629], ["Hf", 0.2623, 0.4592, 0.5314], ["O", 0.9163, 0.6267, 0.4408], ["O", 0.3536, 0.149, 0.6689], ["O", 0.1473, 0.6475, 0.2871], ["O", 0.0149, 0.3014, 0.6885], ["O", 0.6482, 0.6548, 0.6907], ["O", 0.3024, 0.1262, 0.4704], ["O", 0.5709, 0.1019, 0.6777], ["Hf", 0.3445, 0.5779, 0.3795], ["O", 0.6004, 0.3727, 0.7042], ["O", 0.6317, 0.1093, 0.3834], ["O", 0.9367, 0.1193, 0.461], ["Hf", 0.8741, 0.4578, 0.4049], ["O", 0.4341, 0.9262, 0.5957], ["Hf", 0.4345, 0.4186, 0.2953], ["Hf", 0.484, 0.3279, 0.636], ["O", 0.9066, 0.8069, 0.3217], ["O", 0.5079, 0.7088, 0.421], ["O", 0.9005, 0.8739, 0.4334], ["O", 0.6052, 0.4573, 0.3297], ["O", 0.7968, 0.9654, 0.3758], ["O", 0.4504, 0.009, 0.4691], ["O", 0.8144, 0.3494, 0.5924], ["O", 0.1061, 0.6564, 0.7301], ["O", 0.4474, 0.6726, 0.7189], ["Hf", 0.604, 0.9501, 0.7109], ["O", 0.6522, 0.9417, 0.4589], ["Hf", 0.9685, 0.774, 0.3872], ["O", 0.9634, 0.9779, 0.6853], ["Hf", 0.9431, 0.1233, 0.7132], ["Hf", 0.2503, 0.7998, 0.3265], ["Hf", 0.0037, 0.1562, 0.5375], ["O", 0.1173, 0.7299, 0.5633], ["O", 0.3548, 0.7585, 0.3787], ["O", 0.9135, 0.2156, 0.5881], ["Hf", 0.5992, 0.4687, 0.4094], ["O", 0.0591, 0.5206, 0.4339], ["Lu", 0.8209, 0.8083, 0.6438], ["O", 0.0163, 0.374, 0.2535], ["Hf", 0.2083, 0.3786, 0.6757], ["O", 0.952, 0.2006, 0.3666], ["Hf", 0.5044, 0.6445, 0.6412], ["Lu", 0.6543, 0.8848, 0.5543], ["O", 0.859, 0.9641, 0.5598], ["O", 0.4345, 0.5495, 0.5651], ["O", 0.8108, 0.2959, 0.6903], ["Hf", 0.9842, 0.4446, 0.7207], ["Hf", 0.5035, 0.0851, 0.5458], ["O", 0.6563, 0.0655, 0.5602], ["Hf", 0.7034, 0.8045, 0.4204], ["Hf", 0.8224, 0.198, 0.8172], ["O", 0.2668, 0.7928, 0.4791], ["O", 0.3381, 0.6499, 0.6282], ["O", 0.156, 0.231, 0.4011], ["Hf", 0.9992, 0.4184, 0.5749], ["Hf", 0.3614, 0.9776, 0.6562], ["O", 0.2583, 0.9298, 0.2813], ["O", 0.13, 0.1379, 0.6039], ["O", 0.052, 0.3409, 0.5099], ["Hf", 0.0666, 0.6546, 0.4868], ["O", 0.4075, 0.8829, 0.7161], ["Hf", 0.0883, 0.3038, 0.303], ["O", 0.658, 0.7134, 0.5906], ["O", 0.9201, 0.4979, 0.5244], ["O", 0.4902, 0.6522, 0.8339], ["O", 0.0688, 0.0332, 0.5136], ["O", 0.9197, 0.3898, 0.3439], ["Hf", 0.7408, 0.5582, 0.7228], ["O", 0.9538, 0.3618, 0.7908], ["Hf", 0.7434, 0.178, 0.6236], ["O", 0.7078, 0.658, 0.3877], ["Hf", 0.9275, 0.8602, 0.5164], ["O", 0.4499, 0.2811, 0.4038], ["O", 0.0211, 0.5368, 0.64], ["Lu", 0.2596, 0.0778, 0.32], ["O", 0.3887, 0.2454, 0.2863], ["Hf", 0.4527, 0.8378, 0.4506], ["O", 0.4071, 0.4498, 0.3744], ["O", 0.4753, 0.4658, 0.4723], ["Hf", 0.3189, 0.311, 0.4392], ["O", 0.6987, 0.6161, 0.7864], ["O", 0.2601, 0.4674, 0.4492], ["Lu", 0.7621, 0.6203, 0.2994], ["Hf", 0.7788, 0.109, 0.4124], ["O", 0.0653, 0.1014, 0.3087], ["O", 0.7783, 0.0633, 0.6742], ["Hf", 0.7143, 0.3918, 0.5412], ["O", 0.6733, 0.8721, 0.7591], ["Hf", 0.5892, 0.6919, 0.7698], ["O", 0.861, 0.2902, 0.4392], ["O", 0.905, 0.592, 0.3425], ["O", 0.3228, 0.0345, 0.574], ["O", 0.5797, 0.2356, 0.5964], ["O", 0.1633, 0.4431, 0.3567], ["Hf", 0.2517, 0.1383, 0.5455], ["Hf", 0.6706, 0.2621, 0.7343], ["Hf", 0.2955, 0.7481, 0.5693], ["O", 0.6711, 0.103, 0.7671], ["O", 0.3629, 0.0306, 0.3794], ["O", 0.7021, 0.2909, 0.8161], ["Hf", 0.0474, 0.7225, 0.6365], ["O", 0.8328, 0.471, 0.7445], ["O", 0.9412, 0.7867, 0.5865], ["O", 0.6381, 0.4747, 0.5894], ["O", 0.144, 0.79, 0.386], ["O", 0.1911, 0.5048, 0.7192], ["Hf", 0.0527, 0.3493, 0.4266], ["Hf", 0.532, 0.1739, 0.4181], ["O", 0.2401, 0.7779, 0.6448], ["O", 0.1535, 0.2088, 0.713], ["O", 0.9068, 0.1112, 0.787], ["O", 0.4028, 0.6022, 0.3023], ["Hf", 0.5997, 0.5738, 0.5314], ["O", 0.1641, 0.3933, 0.6016], ["O", 0.7154, 0.7542, 0.497], ["O", 0.2513, 0.3614, 0.272], ["O", 0.8877, 0.6892, 0.6802], ["O", 0.1196, 0.983, 0.3896], ["Hf", 0.243, 0.9464, 0.4422], ["O", 0.2143, 0.2757, 0.5109], ["H", 0.3381, 0.5787, 0.2759], ["H", 0.5652, 0.6232, 0.232], ["H", 0.7828, 0.4665, 0.2179], ["H", 0.006, 0.031, 0.2873], ["H", 0.7725, 0.2008, 0.9168], ["H", 0.7512, 0.3802, 0.8227], ["H", 0.0901, 0.6978, 0.7588], ["H", 0.467, 0.615, 0.8682]]}, "structure_after_r2scan": {"lattice_angstrom": [[12.271, 0.0, 0.0], [-6.135, 10.627, 0.0], [0.0, 0.0, 25.268]], "sites_fractional": [["Mo", 0.1894, 0.6898, 0.072], ["Te", 0.8568, 0.3567, 0.002], ["Te", 0.8551, 0.3563, 0.1413], ["Mo", 0.3554, 0.0235, 0.0727], ["Te", 0.0247, 0.6926, 0.0002], ["Te", 0.0231, 0.6897, 0.1431], ["Mo", 0.1885, 0.19, 0.073], ["Te", 0.8571, 0.8589, 0.0007], ["Te", 0.8547, 0.8556, 0.1434], ["Mo", 0.3559, 0.5227, 0.0716], ["Te", 0.0227, 0.1894, 0.0013], ["Te", 0.0223, 0.1898, 0.1446], ["Mo", 0.5208, 0.8569, 0.0721], ["Te", 0.189, 0.5227, 0.0008], ["Te", 0.1907, 0.5235, 0.1437], ["Mo", 0.5211, 0.3542, 0.0706], ["Te", 0.1889, 0.024, 0.0017], ["Te", 0.1886, 0.0233, 0.1443], ["Mo", 0.6889, 0.6917, 0.0708], ["Te", 0.3538, 0.355, 0.0005], ["Te", 0.3579, 0.3571, 0.1431], ["Mo", 0.8556, 0.0238, 0.0726], ["Te", 0.5211, 0.6907, 0.0002], ["Te", 0.5219, 0.691, 0.1418], ["Mo", 0.6864, 0.188, 0.0716], ["Te", 0.355, 0.8571, 0.001], ["Te", 0.3546, 0.8562, 0.144], ["Mo", 0.8577, 0.5258, 0.0705], ["Te", 0.5209, 0.1873, 0.9999], ["Te", 0.5222, 0.1905, 0.1436], ["Mo", 0.0225, 0.8568, 0.0724], ["Te", 0.6887, 0.5237, 0.9996], ["Te", 0.6882, 0.5229, 0.1394], ["Mo", 0.0245, 0.3561, 0.0726], ["Te", 0.6876, 0.0211, 0.001], ["Te", 0.6878, 0.0234, 0.1435], ["O", 0.0688, 0.8297, 0.481], ["O", 0.8329, 0.5193, 0.2483], ["Hf", 0.149, 0.0656, 0.6704], ["Hf", 0.2891, 0.685, 0.7001], ["O", 0.5891, 0.838, 0.6428], ["O", 0.69, 0.5008, 0.4887], ["O", 0.6807, 0.3575, 0.4059], ["O", 0.3979, 0.2877, 0.5676], ["O", 0.1759, 0.5654, 0.5374], ["Hf", 0.9736, 0.5001, 0.2853], ["O", 0.1549, 0.9049, 0.6698], ["O", 0.5999, 0.2338, 0.495], ["O", 0.5816, 0.5649, 0.2505], ["O", 0.8257, 0.1738, 0.8936], ["Hf", 0.9922, 0.0493, 0.3928], ["O", 0.4495, 0.7685, 0.5241], ["O", 0.3933, 0.426, 0.6627], ["Hf", 0.2588, 0.4553, 0.5316], ["O", 0.9126, 0.6233, 0.4423], ["O", 0.3485, 0.1436, 0.6693], ["O", 0.1449, 0.6451, 0.2908], ["O", 0.0097, 0.297, 0.6875], ["O", 0.6425, 0.6469, 0.6905], ["O", 0.2985, 0.1199, 0.4709], ["O", 0.5659, 0.0963, 0.6781], ["Hf", 0.3396, 0.5726, 0.3799], ["O", 0.5967, 0.3663, 0.7036], ["O", 0.628, 0.1038, 0.3841], ["O", 0.931, 0.1137, 0.4618], ["Hf", 0.8701, 0.4539, 0.4058], ["O", 0.4301, 0.9212, 0.5959], ["Hf", 0.4311, 0.4155, 0.295], ["Hf", 0.4787, 0.3222, 0.6363], ["O", 0.9034, 0.8061, 0.323], ["O", 0.505, 0.7037, 0.4213], ["O", 0.8965, 0.8692, 0.4342], ["O", 0.6014, 0.4533, 0.33], ["O", 0.7932, 0.9605, 0.3766], ["O", 0.4476, 0.0037, 0.4694], ["O", 0.8114, 0.3455, 0.593], ["O", 0.1016, 0.6526, 0.7295], ["O", 0.4418, 0.6641, 0.7188], ["Hf", 0.6011, 0.9451, 0.7115], ["O", 0.6488, 0.9367, 0.46], ["Hf", 0.9648, 0.7692, 0.3877], ["O", 0.958, 0.9719, 0.6849], ["Hf", 0.9386, 0.1185, 0.712], ["Hf", 0.2494, 0.7998, 0.328], ["Hf", 0.9993, 0.1514, 0.5376], ["O", 0.1127, 0.7243, 0.5639], ["O", 0.3504, 0.7536, 0.3807], ["O", 0.9087, 0.2106, 0.5882], ["Hf", 0.5941, 0.4633, 0.4091], ["O", 0.0553, 0.5163, 0.4346], ["Lu", 0.8157, 0.8011, 0.6445], ["O", 0.0163, 0.3759, 0.2539], ["Hf", 0.2026, 0.373, 0.6759], ["O", 0.9479, 0.196, 0.3669], ["Hf", 0.4995, 0.6386, 0.6409], ["Lu", 0.6504, 0.8791, 0.5544], ["O", 0.8551, 0.9595, 0.5595], ["O", 0.4304, 0.5416, 0.5661], ["O", 0.8052, 0.2906, 0.6904], ["Hf", 0.9791, 0.4399, 0.7203], ["Hf", 0.5003, 0.0806, 0.5457], ["O", 0.651, 0.0589, 0.5606], ["Hf", 0.6994, 0.799, 0.4208], ["Hf", 0.8222, 0.1948, 0.8173], ["O", 0.2641, 0.7883, 0.4806], ["O", 0.3334, 0.6443, 0.6282], ["O", 0.15, 0.2255, 0.4035], ["Hf", 0.9952, 0.4125, 0.575], ["Hf", 0.3575, 0.9723, 0.6564], ["O", 0.2481, 0.9253, 0.2827], ["O", 0.1269, 0.1321, 0.6041], ["O", 0.0491, 0.3358, 0.5099], ["Hf", 0.0629, 0.6497, 0.4873], ["O", 0.4048, 0.8764, 0.7159], ["Hf", 0.0828, 0.2998, 0.3029], ["O", 0.6537, 0.7073, 0.5908], ["O", 0.9153, 0.4917, 0.5241], ["O", 0.4865, 0.6506, 0.8331], ["O", 0.0653, 0.0296, 0.5134], ["O", 0.9182, 0.3877, 0.3448], ["Hf", 0.7358, 0.551, 0.7226], ["O", 0.9515, 0.3567, 0.79], ["Hf", 0.7376, 0.1737, 0.6234], ["O", 0.7048, 0.6534, 0.3881], ["Hf", 0.925, 0.8565, 0.5165], ["O", 0.4449, 0.2755, 0.4045], ["O", 0.0185, 0.5318, 0.6402], ["Lu", 0.2546, 0.0753, 0.3211], ["O", 0.3866, 0.2426, 0.2875], ["Hf", 0.4502, 0.8321, 0.4516], ["O", 0.4041, 0.4459, 0.3748], ["O", 0.471, 0.4622, 0.4725], ["Hf", 0.315, 0.3066, 0.4398], ["O", 0.693, 0.6081, 0.7861], ["O", 0.2567, 0.4634, 0.4496], ["Lu", 0.7586, 0.6179, 0.2999], ["Hf", 0.7758, 0.1043, 0.4129], ["O", 0.0616, 0.0965, 0.3096], ["O", 0.773, 0.0591, 0.6738], ["Hf", 0.7105, 0.387, 0.5418], ["O", 0.6707, 0.8648, 0.7579], ["Hf", 0.5849, 0.685, 0.7689], ["O", 0.8572, 0.2856, 0.4396], ["O", 0.8997, 0.5885, 0.3443], ["O", 0.3196, 0.0297, 0.5748], ["O", 0.5777, 0.2293, 0.5967], ["O", 0.1593, 0.4373, 0.3575], ["Hf", 0.248, 0.1328, 0.5455], ["Hf", 0.6649, 0.2544, 0.7347], ["Hf", 0.2915, 0.7438, 0.5694], ["O", 0.6678, 0.0966, 0.7673], ["O", 0.3588, 0.0244, 0.3797], ["O", 0.7019, 0.286, 0.8157], ["Hf", 0.0435, 0.7181, 0.6369], ["O", 0.8292, 0.4664, 0.7448], ["O", 0.9364, 0.7814, 0.5867], ["O", 0.6345, 0.4695, 0.5901], ["O", 0.1405, 0.7848, 0.3874], ["O", 0.1865, 0.4997, 0.719], ["Hf", 0.0489, 0.3451, 0.4267], ["Hf", 0.529, 0.1692, 0.4184], ["O", 0.2363, 0.7736, 0.6449], ["O", 0.1478, 0.2033, 0.7127], ["O", 0.903, 0.1059, 0.7854], ["O", 0.397, 0.5968, 0.3026], ["Hf", 0.5956, 0.568, 0.5315], ["O", 0.1602, 0.3873, 0.6016], ["O", 0.7111, 0.7483, 0.4971], ["O", 0.2463, 0.3549, 0.274], ["O", 0.883, 0.6831, 0.6805], ["O", 0.1158, 0.9784, 0.3909], ["Hf", 0.2398, 0.9408, 0.443], ["O", 0.213, 0.2724, 0.5122], ["H", 0.3315, 0.5748, 0.2765], ["H", 0.5605, 0.6223, 0.2333], ["H", 0.7868, 0.4741, 0.2172], ["H", 0.0032, 0.0242, 0.2886], ["H", 0.8365, 0.2366, 0.9193], ["H", 0.7499, 0.3754, 0.8227], ["H", 0.0865, 0.6944, 0.7584], ["H", 0.4667, 0.6122, 0.8673]]}, "definitions": "The barrier for holes is the channel's valence edge less the insulator's, and that for electrons is the insulator's conduction edge less the channel's. By our own rule, the glass's valence edge passes over one filled level for every 20 anions, which in oxides usually puts it 0.2 to 0.7 eV under the highest, and with nitrogen can put it further. Its conduction edge passes over up to as many empty levels that are spread over fewer than ten atoms.", "run_times": ["r²SCAN and HSE06 on the channel in our DFT code, 2 runs (3 to 12 atoms): 17 to 235 s each on 16 vCPUs (AMD EPYC, Intel Xeon).", "melt, quench and vibrations of the glass with PET-MAD, 6 runs (106 atoms): 2,102 to 2,278 s each on 4 vCPUs (AMD EPYC).", "r²SCAN relaxation of the glass in our DFT code, 6 runs (106 atoms): 373 to 878 s each on 16 vCPUs (AMD EPYC, Intel Xeon).", "levels of the glass in our DFT code, once with HSE06 and twice with dielectric-dependent PBE0, 6 runs (106 atoms): 499 to 894 s each on 16 vCPUs (AMD EPYC, Intel Xeon).", "melt and quench of the film with PET-MAD, 16 runs (145 atoms): 1,358 to 2,782 s each on 4 vCPUs (AMD EPYC, Intel Xeon).", "relaxation of the sheet on the film with PET-MAD and D3, 16 runs (181 atoms): 408 to 820 s each on 4 vCPUs (AMD EPYC, Intel Xeon).", "r²SCAN+rVV10 relaxation of the stack in our DFT code, 16 runs (181 atoms): 124 to 483 s each on 16 vCPUs (AMD EPYC, Intel Xeon)."]}